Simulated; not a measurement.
{"formula": "BaIn2O4", "space_group": "P2_1/m", "property": "effective masses", "method": {"name": "r²SCAN without spin–orbit coupling or phonons, as the bare bands' conductivity masses, averaged over each edge's carriers at 300 K", "program": "The DFT code and BoltzTraP2 26.3.1", "known_error": "In our tests against HSE06 with spin–orbit coupling, r²SCAN's mean masses were 8% off for the electrons of 12 semiconductors and 13% off for the holes of nine, which were mostly too light."}, "notes": ["A carrier's mass is the harmonic mean over directions.", "The distance to the next band is the least at one k-point, among the states within 0.1 eV of the edge.", "Coordinates of k are in the reciprocal axes of the conventional cell.", "The remaining notes are on the crystal's structure and ground state.", "The gap in r²SCAN is typically 20 to 30% too narrow, by our tests."], "structure": {"cell": {"a": 6.379, "b": 4.353, "c": 8.088, "beta": 101.16}, "sites": [["Ba", "2e", 0.2315, 0.25, 0.4266], ["In", "2e", 0.3458, 0.25, 0.8684], ["In", "2e", 0.8443, 0.25, 0.8884], ["O", "2e", 0.0398, 0.25, 0.6947], ["O", "2e", 0.1454, 0.25, 0.0703], ["O", "2e", 0.5595, 0.25, 0.6896], ["O", "2e", 0.6376, 0.25, 0.0693]], "relaxed_in": "r²SCAN", "starting_structure": "a calculated one from the Open Quantum Materials Database"}, "values": {"electron_mass_mₑ": 0.35, "electron_masses_by_direction_mₑ": {"along a": 0.31, "along b": 0.33, "normal to the ab plane": 0.41}, "electron_density_of_states_mass_mₑ": 0.34, "effective_density_of_conduction_states_at_300_K_per_cm3": 5e+18, "conduction_bottom_at": "Γ", "distance_to_the_next_conduction_band_eV": 1.89, "hole_mass_mₑ": 2.7, "hole_masses_by_direction_mₑ": {"at 2° from a": 1.4, "along b": 3.5, "at 2° from the normal to the ab plane": 8.3}, "hole_density_of_states_mass_mₑ": 4.7, "effective_density_of_valence_states_at_300_K_per_cm3": 2.6e+20, "valence_top_at": "near k = (0, 0.48, 0)", "distance_to_the_next_valence_band_eV": 0.0}, "ground_state": {"method": "r²SCAN", "program": "dft", "energy_above_hull_meV_per_atom": 0, "magnetic_order": "none"}, "run_times": {"this_property": ["r²SCAN single point with band energies, 5 runs (14 atoms, 48 k-points): from 5 s (bands at 72 k-points) to 31 s (bands at 260 k-points) on 16 vCPUs (AMD EPYC), summing to 77 s.", "r²SCAN single point with band energies, 2 runs (14 atoms, 48 k-points): 7 s (bands at 1 k-point) and 8 s (bands at 20 k-points) on 4 vCPUs.", "BoltzTraP2, band interpolation and Boltzmann transport (14 atoms, 9 bands, 609 irreducible k-points): 45 s on 4 vCPUs (AMD EPYC).", "Together these used 25 vCPU-minutes."]}}